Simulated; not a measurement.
{"formula": "AlO(OH)", "space_group": "Pnma", "property": "the elastic constants, and the bulk, shear and Young's moduli", "method": {"name": "small strains, starting from the crystal as relaxed in LDA", "program": "our DFT code", "run_in": "LDA", "as_run": ["Our DFT code strained the relaxed crystal, in LDA."], "in_general": "The cell is strained slightly along each independent direction, its atoms are relaxed, and the elastic constants are read from the stresses, in the ground state's own method and magnetic order. The moduli are Hill's means for a dense polycrystal at 0 K. They say how a perfect crystal gives at first, and nothing of when it yields or breaks. Our DFT code, VASP or ABINIT gives the forces and stresses, and our own scripts fit the constants to them. Outside our DFT code they also relax the atoms, and they correct VASP's stress for its cutoff."}, "notes": ["Our DFT code strained the relaxed crystal, in LDA."], "values": {"bulk_modulus_in_GPa": 178, "shear_modulus_in_GPa": 130, "Young's_modulus_in_GPa": 314}, "structure": {"cell": {"a": 9.322, "b": 2.819, "c": 4.309}, "sites": [["Al", "4c", 0.1404, 0.25, 0.0502], ["O", "4c", 0.3045, 0.25, 0.8038], ["O", "4c", 0.444, 0.25, 0.3013], ["H", "4c", 0.4022, 0.25, 0.0763]], "relaxed_in": "LDA", "starting_structure": "a measured one from the Crystallography Open Database"}, "notes_on_the_results": {"notes": ["Elastic constants in GPa (atoms relaxed under strains of about 1%, x along a and y in the plane of a and b): C₁₁ = 382, C₁₂ = 99.8, C₁₃ = 98.2, C₂₂ = 410, C₂₃ = 62.4, C₃₃ = 308, C₄₄ = 99.7, C₅₅ = 143, C₆₆ = 137.", "A polycrystal, by Hill's mean: bulk modulus 178 GPa, shear modulus 130 GPa, Young's modulus 314 GPa, Poisson's ratio 0.21."]}, "run_times": {"this_calculation": ["Our DFT code, LDA relaxation in a fixed cell for the elastic constants, 6 runs (16 atoms, 160 k-points): from 4 s (5 steps) to 11 s (7 steps) on 16 vCPUs, summing to 39 s.", "Our DFT code, LDA relaxation in a fixed cell for the elastic constants (16 atoms, 160 k-points, 1 step): 6 s on 4 vCPUs (AMD EPYC).", "Together these used 11 vCPU-minutes."]}}